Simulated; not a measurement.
{"formula": "Ag4Zn4Ga", "space_group": "I4/mmm", "property": "electric field gradients and quadrupole couplings", "method": {"name": "r²SCAN", "program": "dft", "known_error": "In our tests on 74 crystals, 83 quadrupole couplings of various elements lay typically 10% from the measured ones, and within 25% four times in five, though small ones can be far off."}, "notes": ["The gradients are for atoms at rest. Vzz is the tensor's principal value of largest size. A coupling is the size of eQVzz/h, for the isotope's tabulated quadrupole moment Q (Stone, IAEA, INDC(NDS)-0833, 2021)."], "caution": "Some of these results are doubtful; see the notes after them.", "values": {"sites": {"Ag": {"Vzz_1e21_V_per_m2": 1.74, "asymmetry": 0.9}, "Zn": {"Vzz_1e21_V_per_m2": 0.48, "asymmetry": 0.05, "isotope": "67Zn", "quadrupole_coupling_size_MHz": 1.41, "highest_NQR_line_MHz": 0.423}, "Ga": {"Vzz_1e21_V_per_m2": -1.0, "asymmetry": 0.0, "Vzz_axis": "along c", "isotope": "69Ga", "quadrupole_coupling_size_MHz": 4.14, "highest_NQR_line_MHz": 2.07}}}, "structure": {"cell": {"a": 8.648, "c": 3.778}, "sites": [["Ag", "8h", 0.3342, 0.3342, 0], ["Zn", "8i", 0.3411, 0, 0], ["Ga", "2a", 0, 0, 0]], "relaxed_in": "r²SCAN", "starting_structure": "a calculated one from the Alexandria database"}, "ground_state": {"method": "r²SCAN", "program": "dft", "energy_above_hull_meV_per_atom": 54, "magnetic_order": "none"}, "notes_on_the_results": {"notes": ["By Löwdin's projections, Ga's p orbital along the axis of Vzz holds 0.93 electrons, and the two across it 1.04 each on average. These counts move charge from anions to cations, so they compare only between sites with like neighbours, and to about 0.03 electron. In our tests an imbalance of under 0.2 electron followed the gradient poorly.", "At Ag and Zn, a coarser mesh of k-points may change the gradient by up to a quarter, or by 0.04 × 10²¹ V/m² where it is small.", "Where the asymmetry is near 1, Vzz's sign and axis say little."]}, "run_times": {"this_property": ["r²SCAN single point with electric field gradients (9 atoms, 3,000 k-points): 20 s on 16 vCPUs (AMD EPYC).", "r²SCAN single point with electric field gradients (9 atoms, 1,296 k-points): 34 s on 4 vCPUs (AMD EPYC).", "r²SCAN single point (9 atoms, 648 k-points): 31 s on 4 vCPUs (AMD EPYC).", "Together these used 9.7 vCPU-minutes."]}}